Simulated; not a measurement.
{"material": "amorphous SiO₂/largely crystalline HfO₂ with an oxide layer of 75% Ti and 25% Mg", "family": "dipole layers between amorphous silica and largely crystalline hafnia", "design": {"dopant": "Mg", "codopant": "Ti", "share": 75}, "added_cations_1e14_per_cm2": {"Mg": 1.81, "Ti": 5.44}, "method": "Learned potentials made this structure. NEP89 quenched the two films, and PET-MAD relaxed them, and then, with every mass set to 25 u, melted the middle of the stack at 5000 K, held it at 3200 K for 4.5 ps, cooled it to 1400 K in 9 ps and then to 100 K, and relaxed it. r²SCAN at 500 eV (PAW, Γ point, dipole correction) then relaxed it for up to 12 steps, towards 0.12 eV/Å. Atoms tagged 0 stayed where the potentials put them, and those tagged 2 moved as one body. The undoped stacks' and crystalline oxides' values were calculated beforehand in the DFT code, with the same PAW files. A threshold shift is the vacuum step of a blank, which is the same stack with a layer of HfO₂, less this stack's.", "check_against_measurements": "This method missed its check: for six elements, differences between mean shifts were 0.32 V off, where 0.25 was allowed and predicting no change gives 0.44. That supports a large change's direction, and not its size. The other quantities are unchecked. Measured with Ti alone, in other stacks: about +0.25 V for 1 nm of its oxide (Maeng et al., Applied Physics Letters 96, 082905, 2010).", "limits": "There is no silicon channel, gate metal or fixed charge, and the layer was put at the interface by hand. The potentials have no explicit long-range electrostatics. PET-MAD's energies favour large dipoles more than r²SCAN's do, so it probably exaggerates differences between layers. The slab's free faces can set its gap. The melt's height is fixed by an assumed volume for each oxide, which the added thickness mostly repeats.", "note": "This is one small glass. Its step scatters from glass to glass by 0.6 to 1.2 V, depending on the layer, so only the mean of many is a prediction. A state's shares are as the DFT code divides it among the atoms, and another division would give other shares.", "zero_of_the_shifts": "The blank only adds HfO₂ to HfO₂, which should shift nothing, yet its vacuum step lies 0.26 ± 0.05 V from that of the stack with no layer, for an unknown cause. So the zero of these shifts is unsure by about that much, and those from the blank were mostly more negative than the measured ones. This layer's mean shift is negative from the blank and positive from the stack with no layer, so the calculation doesn't show which way it moves a threshold.", "threshold_shift_of_all_cells_V": {"mean": -0.209, "standard_error": 0.064, "cells": 125, "mean_from_the_stack_with_no_layer": 0.057}, "r2SCAN": {"vacuum_step_hafnia_less_silica_eV": -0.849, "slab_gap_eV": 2.787, "highest_filled_state_shares": {"O": 0.95, "Si": 0.0, "Hf": 0.05, "Ti": 0.0, "Mg": 0.0}, "lowest_empty_state_shares": {"O": 0.17, "Si": 0.01, "Hf": 0.01, "Ti": 0.81, "Mg": 0.0}, "threshold_shift_V": -0.777, "largest_force_left_eV_per_angstrom": 0.103, "dopants": {"Mg": {"effective_coordination_number": 4.8, "oxygen_bond_angstrom": 2.077, "share_of_its_oxygens_on_Si": 0.4, "share_of_its_oxygens_on_Hf": 0.7}, "Ti": {"effective_coordination_number": 4.34, "oxygen_bond_angstrom": 1.884, "share_of_its_oxygens_on_Si": 0.33, "share_of_its_oxygens_on_Hf": 0.74}}, "Si_O_Si_bridges": 40, "oxygens_on_one_Si": 16, "O_O_bonds": 0}, "structure_from_the_learned_potentials": {"cell_angstrom": [10.5, 10.5, 29.0], "elements": "O Si O O O O O O O O O O O Si Si Si O O Si Si O O O O Si Si O Si Si O Si O Si O O O O Si O Si Si O O O Si O O O O O Si O O O O O O O Si O Si O Si O O Si Si Si Si O O O O Hf O O O Hf O O O Hf O O Hf O O Hf Hf O O Hf O O O O Hf O O O O Hf Hf O Hf O Hf Hf O Hf O O O Hf O O Hf O O Hf O O O Hf Hf O Hf O O O O Hf Hf O O Hf O O O O O Hf O O O O O Ti O O O Ti Ti Ti O Ti Mg O O O O Mg O Ti O O", "tags": "1001100011101111001100100000111001101100011111010110100111100001110011001211212221112211222111111221212222212112122211212211211122122112211122211111111111111111111111", "positions_angstrom": [[9.617, 2.656, 14.364], [8.002, 7.991, 6.184], [7.133, 3.147, 7.555], [7.767, 6.642, 9.725], [2.241, 4.656, 10.791], [8.863, 3.274, 5.647], [6.727, 7.056, 5.797], [1.797, 2.548, 8.634], [10.186, 5.481, 11.641], [5.016, 7.195, 14.098], [2.954, 7.058, 10.974], [3.029, 1.208, 6.72], [1.08, 3.411, 12.755], [4.349, 1.346, 16.856], [10.403, 10.158, 13.844], [3.939, 5.944, 14.08], [7.755, 9.486, 5.522], [6.931, 1.698, 5.298], [5.768, 4.054, 12.473], [2.627, 8.531, 11.51], [6.109, 5.636, 7.93], [7.339, 0.576, 7.658], [0.04, 3.22, 10.429], [2.779, 5.827, 8.536], [5.842, 5.8, 6.343], [6.678, 1.872, 8.425], [9.803, 2.257, 8.103], [6.895, 0.259, 6.1], [4.819, 9.418, 9.72], [9.028, 10.304, 14.682], [0.777, 4.272, 11.426], [10.271, 7.116, 8.315], [10.006, 3.238, 6.784], [0.553, 8.749, 14.262], [5.339, 2.698, 11.625], [5.298, 10.439, 6.102], [6.939, 4.969, 11.825], [6.279, 1.411, 11.165], [10.113, 4.796, 7.23], [2.876, 5.554, 6.936], [8.895, 7.682, 8.974], [7.173, 2.045, 9.95], [7.225, 1.549, 15.568], [5.788, 0.034, 10.413], [0.69, 2.535, 14.05], [9.696, 10.095, 12.293], [8.03, 8.326, 7.769], [4.896, 5.572, 10.129], [1.516, 6.285, 6.351], [7.986, 7.598, 13.13], [10.346, 9.778, 10.802], [4.183, 9.732, 8.268], [6.975, 0.952, 12.555], [0.881, 2.665, 6.135], [4.234, 6.1, 6.212], [9.246, 8.846, 10.05], [1.103, 8.863, 11.124], [3.553, 9.522, 10.673], [3.233, 5.743, 10.103], [3.01, 3.944, 6.742], [10.464, 6.344, 6.891], [6.355, 4.455, 5.528], [4.367, 0.51, 7.305], [4.45, 4.887, 12.942], [0.228, 0.618, 9.972], [6.101, 6.441, 9.362], [2.219, 2.569, 7.054], [7.271, 3.165, 5.942], [0.362, 2.118, 9.321], [5.567, 7.984, 9.54], [9.401, 7.14, 5.885], [5.075, 1.674, 8.208], [7.725, 7.436, 20.079], [9.269, 10.008, 23.274], [3.632, 4.775, 19.99], [4.553, 2.323, 15.571], [5.768, 8.545, 21.881], [1.0, 8.612, 18.773], [2.269, 0.768, 21.694], [2.269, 3.293, 21.882], [7.519, 0.802, 23.65], [5.415, 4.15, 19.613], [2.878, 7.288, 18.773], [8.774, 6.556, 17.9], [7.518, 7.426, 22.17], [4.017, 6.053, 23.642], [2.54, 9.935, 18.644], [3.874, 8.674, 17.716], [2.269, 10.01, 23.275], [4.02, 8.86, 23.702], [9.267, 0.762, 21.691], [7.143, 8.046, 18.246], [7.54, 1.635, 20.044], [0.149, 5.986, 15.407], [7.98, 8.567, 16.348], [0.677, 7.697, 17.082], [8.729, 5.631, 19.724], [4.019, 0.802, 23.645], [2.269, 8.543, 21.883], [0.924, 0.906, 13.844], [5.769, 6.019, 21.689], [2.963, 3.726, 16.467], [4.019, 2.178, 22.175], [9.268, 3.288, 21.886], [5.769, 4.762, 23.271], [7.516, 3.612, 23.7], [4.017, 7.429, 22.172], [6.996, 7.519, 14.931], [7.518, 8.86, 23.697], [4.235, 9.214, 14.469], [2.394, 6.348, 14.011], [0.52, 3.609, 23.7], [4.239, 10.301, 16.35], [5.77, 10.011, 23.274], [9.27, 8.539, 21.882], [0.516, 6.05, 23.65], [9.402, 0.996, 19.404], [5.609, 1.399, 17.833], [9.272, 6.012, 21.69], [1.945, 5.637, 19.496], [2.263, 6.017, 21.692], [4.019, 3.612, 23.7], [1.648, 3.066, 15.218], [8.151, 3.607, 15.183], [0.518, 7.423, 22.176], [0.549, 1.93, 19.962], [5.936, 0.547, 19.553], [5.984, 6.048, 18.626], [0.519, 8.859, 23.702], [7.518, 6.053, 23.642], [4.368, 2.029, 20.04], [2.268, 4.761, 23.274], [7.518, 2.175, 22.176], [10.046, 9.699, 19.391], [6.303, 9.376, 14.397], [0.519, 2.174, 22.174], [5.768, 3.294, 21.88], [9.424, 1.022, 17.299], [0.612, 7.198, 20.101], [7.543, 10.092, 18.309], [5.771, 0.768, 21.693], [9.269, 4.76, 23.274], [0.516, 0.8, 23.646], [7.414, 4.244, 19.902], [4.867, 4.032, 17.649], [5.553, 7.632, 16.746], [0.008, 4.926, 19.122], [5.839, 1.546, 14.226], [9.19, 4.138, 16.771], [2.974, 8.812, 13.034], [5.362, 9.102, 19.044], [1.318, 7.395, 15.226], [10.245, 5.556, 17.128], [8.206, 0.119, 16.444], [1.825, 4.979, 17.489], [5.514, 5.631, 16.919], [7.807, 9.732, 13.082], [2.993, 8.2, 15.866], [6.914, 5.514, 15.794], [6.385, 3.359, 13.852], [3.001, 1.966, 17.56], [2.43, 1.329, 19.479], [4.474, 0.576, 13.685], [8.492, 5.887, 12.36], [8.579, 5.078, 13.865], [4.09, 5.254, 15.576]]}, "structure_after_r2SCAN": {"cell_angstrom": [10.5, 10.5, 29.0], "elements": "O Si O O O O O O O O O O O Si Si Si O O Si Si O O O O Si Si O Si Si O Si O Si O O O O Si O Si Si O O O Si O O O O O Si O O O O O O O Si O Si O Si O O Si Si Si Si O O O O Hf O O O Hf O O O Hf O O Hf O O Hf Hf O O Hf O O O O Hf O O O O Hf Hf O Hf O Hf Hf O Hf O O O Hf O O Hf O O Hf O O O Hf Hf O Hf O O O O Hf Hf O O Hf O O O O O Hf O O O O O Ti O O O Ti Ti Ti O Ti Mg O O O O Mg O Ti O O", "tags": "1001100011101111001100100000111001101100011111010110100111100001110011001211212221112211222111111221212222212112122211212211211122122112211122211111111111111111111111", "positions_angstrom": [[9.753, 2.48, 14.257], [8.002, 7.991, 6.184], [7.133, 3.147, 7.555], [7.783, 6.626, 9.706], [2.331, 4.549, 10.769], [8.863, 3.274, 5.647], [6.727, 7.056, 5.797], [1.797, 2.548, 8.634], [10.34, 5.351, 11.727], [5.17, 6.936, 14.07], [2.989, 6.979, 10.958], [3.029, 1.208, 6.72], [1.272, 3.192, 12.708], [4.555, 1.039, 16.846], [10.534, 9.943, 13.833], [4.085, 5.694, 14.059], [7.755, 9.486, 5.522], [6.931, 1.698, 5.298], [5.906, 3.842, 12.46], [2.7, 8.449, 11.504], [6.109, 5.636, 7.93], [7.339, 0.576, 7.658], [0.073, 3.151, 10.454], [2.779, 5.827, 8.536], [5.842, 5.8, 6.343], [6.678, 1.872, 8.425], [9.803, 2.257, 8.103], [6.895, 0.259, 6.1], [4.851, 9.369, 9.693], [9.161, 10.07, 14.674], [0.901, 4.136, 11.45], [10.271, 7.116, 8.315], [10.006, 3.238, 6.784], [0.678, 8.525, 14.23], [5.433, 2.511, 11.612], [5.298, 10.439, 6.102], [7.065, 4.767, 11.806], [6.399, 1.264, 11.137], [10.113, 4.796, 7.23], [2.876, 5.554, 6.936], [8.895, 7.682, 8.974], [7.242, 1.983, 9.93], [7.393, 1.308, 15.528], [5.881, -0.058, 10.337], [0.835, 2.324, 13.997], [9.812, 9.954, 12.294], [8.03, 8.326, 7.769], [4.941, 5.518, 10.126], [1.516, 6.285, 6.351], [8.115, 7.398, 13.077], [10.424, 9.721, 10.779], [4.183, 9.732, 8.268], [7.116, 0.752, 12.495], [0.881, 2.665, 6.135], [4.234, 6.1, 6.212], [9.281, 8.828, 10.044], [1.198, 8.816, 11.058], [3.64, 9.463, 10.708], [3.279, 5.674, 10.088], [3.01, 3.944, 6.742], [10.464, 6.344, 6.891], [6.355, 4.455, 5.528], [4.367, 0.51, 7.305], [4.581, 4.657, 12.907], [0.264, 0.57, 9.942], [6.125, 6.407, 9.363], [2.219, 2.569, 7.054], [7.271, 3.165, 5.942], [0.37, 2.082, 9.313], [5.571, 7.934, 9.494], [9.401, 7.14, 5.885], [5.075, 1.674, 8.208], [7.94, 7.057, 20.039], [9.489, 9.588, 23.236], [3.856, 4.412, 19.948], [4.732, 2.024, 15.555], [5.989, 8.125, 21.842], [1.21, 8.246, 18.746], [2.489, 0.348, 21.656], [2.49, 2.873, 21.844], [7.74, 0.382, 23.611], [5.644, 3.81, 19.579], [3.09, 6.934, 18.721], [8.996, 6.227, 17.855], [7.738, 7.006, 22.132], [4.238, 5.632, 23.603], [2.732, 9.58, 18.603], [4.078, 8.34, 17.685], [2.49, 9.59, 23.237], [4.24, 8.44, 23.663], [9.487, 0.342, 21.652], [7.363, 7.697, 18.227], [7.744, 1.283, 20.012], [0.362, 5.702, 15.357], [8.161, 8.26, 16.317], [0.884, 7.394, 17.038], [8.988, 5.281, 19.672], [4.24, 0.382, 23.607], [2.49, 8.123, 21.845], [1.057, 0.692, 13.836], [5.99, 5.599, 21.65], [3.146, 3.398, 16.424], [4.239, 1.757, 22.136], [9.489, 2.868, 21.847], [5.99, 4.341, 23.232], [7.736, 3.192, 23.662], [4.238, 7.008, 22.134], [7.174, 7.23, 14.911], [7.738, 8.44, 23.659], [4.403, 8.946, 14.442], [2.554, 6.125, 13.95], [0.741, 3.189, 23.662], [4.449, 9.997, 16.328], [5.99, 9.591, 23.236], [9.491, 8.119, 21.844], [0.737, 5.63, 23.612], [9.591, 0.609, 19.375], [5.831, 1.07, 17.803], [9.493, 5.592, 21.651], [2.176, 5.277, 19.449], [2.484, 5.596, 21.653], [4.24, 3.191, 23.662], [1.788, 2.824, 15.187], [8.292, 3.364, 15.155], [0.739, 7.003, 22.137], [0.749, 1.52, 19.922], [6.14, 0.191, 19.528], [6.131, 5.749, 18.605], [0.74, 8.439, 23.663], [7.739, 5.633, 23.603], [4.571, 1.624, 20.005], [2.489, 4.34, 23.235], [7.738, 1.755, 22.137], [10.229, 9.31, 19.307], [6.474, 9.101, 14.391], [0.74, 1.754, 22.136], [5.989, 2.874, 21.841], [9.568, 0.724, 17.265], [0.824, 6.81, 20.058], [7.75, 9.751, 18.306], [5.992, 0.348, 21.655], [9.49, 4.34, 23.236], [0.737, 0.38, 23.607], [7.644, 3.926, 19.797], [5.071, 3.709, 17.608], [5.751, 7.339, 16.701], [0.244, 4.557, 19.048], [5.993, 1.304, 14.21], [9.382, 3.837, 16.71], [3.071, 8.643, 13.037], [5.566, 8.761, 19.004], [1.483, 7.154, 15.174], [10.47, 5.23, 17.07], [8.336, -0.169, 16.433], [2.054, 4.673, 17.436], [5.658, 5.33, 16.906], [7.931, 9.519, 13.063], [3.164, 7.925, 15.83], [7.072, 5.232, 15.798], [6.53, 3.128, 13.822], [3.199, 1.644, 17.534], [2.632, 0.945, 19.443], [4.666, 0.309, 13.644], [8.614, 5.695, 12.375], [8.67, 4.929, 13.906], [4.237, 4.954, 15.529]]}, "run_times": ["melt and quench of 2 cells with the learned potential PET-MAD, 64 runs (166 atoms): 2,293 to 5,733 s each on 4 vCPUs (AMD EPYC, Intel Xeon).", "r²SCAN relaxation, 127 runs (166 atoms): 90 to 1,188 s each on 16 vCPUs (AMD EPYC, Intel Xeon).", "HSE06 single point, 4 runs (166 atoms): 429 to 590 s each on 16 vCPUs (AMD EPYC)."]}